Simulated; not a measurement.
{"formula": "InPSe2S2", "space_group": "C2", "property": "band gap", "method": {"name": "HSE06, without phonons or spin–orbit coupling, but for the values that name the coupling", "program": "dft", "known_error": "In our tests on 150 semiconductors to which it gave 1 to 4 eV, HSE06 missed the measured gap by 0.3 eV on average, and was up to about 1 eV too narrow in ionic ones."}, "notes": ["Coordinates of k are in the reciprocal axes of the conventional cell."], "structure": {"cell": {"a": 8.134, "b": 9.265, "c": 5.73, "beta": 133.88}, "sites": [["In", "2a", 0, 0, 0], ["P", "2b", 0, 0.2454, 0.5], ["Se", "4c", 0.1996, 0.3735, 0.4427], ["S", "4c", 0.2303, 0.1308, 0.9217]], "relaxed_in": "r²SCAN+rVV10", "starting_structure": "a calculated one from the Open Quantum Materials Database"}, "values": {"band_gap_eV": 2.74, "gap_type": "indirect", "valence_top_at": "zone-boundary point k = (0, 0, 0.5)", "conduction_bottom_at": "zone-boundary point k = (0, 1, 0)", "least_direct_gap_eV": 3.04, "least_direct_gap_at": "zone-boundary point k = (0, 0, 0.5)", "band_gap_with_spin_orbit_eV": 2.73}, "ground_state": {"method": "r²SCAN+rVV10", "program": "dft", "energy_above_hull_meV_per_atom": 26, "band_gap_eV": 2.1, "magnetic_order": "none"}, "notes_on_the_results": {"notes": ["The gap with spin–orbit coupling is HSE06's, less the 0.01 eV that the coupling takes from the gap in r²SCAN on this structure."]}, "run_times": {"this_property": ["HSE06 single point with band energies (6 atoms, 60 k-points, bands at 6 k-points): 19 s on 16 vCPUs (AMD EPYC).", "r²SCAN single point, 2 runs (6 atoms): 5 s (60 k-points) and 17 s (245 k-points) on 4 vCPUs (AMD EPYC).", "r²SCAN single point with band energies, 3 runs (6 atoms, 60 k-points): from 7 s (bands at 9 k-points) to 24 s (bands at 136 k-points) on 4 vCPUs (AMD EPYC), summing to 39 s.", "r²SCAN+SOC single point with band energies (6 atoms, 60 k-points, with a search for the band edges over many further k-points): 20 s on 16 vCPUs (AMD EPYC).", "Together these used 14 vCPU-minutes.", "Of these, the runs added for a study of the band edges with spin–orbit coupling (methods run: r²SCAN, r²SCAN+SOC) used 9.4 vCPU-minutes.", "A calculation may also rest on runs that weren't added for it."]}}